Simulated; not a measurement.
{"subject": "Segregation of In to the coincidence interface of Mo(110) with bcc Ta(110)", "series": ["Guests at the coincidence interface of Mo(110) with bcc Ta(110), in which the guest changes", "In at the interfaces of Mo (bcc), in which the other material or the faces that meet changes"], "method": "Plane-wave PAW r²SCAN, at a cutoff of 450 eV, with no spin–orbit coupling, zero-point energy or entropy. The periodic cell has 87 sites and one guest for every 0.63 nm² of the interface, 8.2 Å from its images. Its size is fixed, and its second interface, whose atoms are held, is 13.6 Å away across the Mo. The learned potential PET-MAD proposed forms at the interface from 34 starts. r²SCAN relaxed 8 of those forms, mostly the likeliest to be lowest. The perfect crystal, in a cell of 128 sites, was searched likewise. The starts had the guest both on sites and in holes, and an atom that it replaces goes to the perfect crystal. The interface has more symmetry than the whole cell, so some of the forms that were relaxed may be near copies. Only the lowest of any that match is listed. A guest beside a vacancy wasn't tried, and a large one may lie lower there. Nor was it tried on the sites of the Ta or inside that, where it may lie lower. Relaxations ran to 0.015 eV/Å, looser than the program's default, on 6 k-points with a Gaussian smearing of 0.25 eV. Each energy is a single point on 38 k-points, at a smearing of 0.15 eV, with a search for lower electronic states, extrapolated to no smearing. In those the program solves a few k-points and interpolates to the rest, which isn't its default, and the search's trials take a coarser mesh. The other cells' meshes are about as dense. The other methods are such single points on r²SCAN's lowest structures, scaled to their own volume of Mo: PBEsol (300 eV, lengths × 0.9932) and RPBE (300 eV, lengths × 1.008). Neighbours are an element's atoms up to 1.25 times as far as its nearest. A segregation energy is a form's energy less that of the guest's lowest form in the perfect crystal, so a negative one means that the interface binds it. Whether the guest would dissolve or precipitate isn't tested.", "known_errors": "In our tests on 6 cases at interfaces, twice the area moved the lowest segregation energy by 0.04 eV on average (8% of the mean size, and at most 0.11 eV), and the change in the work of separation by 0.07 eV on average (8% of the mean size, and at most 0.18 eV). Harder searches on other potentials found a form over 0.05 eV lower, in the bulk or at the interface, in none of 20 random cases, and on the faces in 4 of 20. None of those tests had a compound wire or SiO2. ", "lab_check": "Too few measurements could be compared to pass or fail our segregation energies at interfaces. Against the only one, a loosely measured enthalpy at Al's interface with Al₂O₃, r²SCAN bound the guest too weakly, by 57% of the measured size.", "clean_interface": {"method": "r²SCAN", "surface_cells_of_wire_and_partner": [9, 8], "angle_between_their_shortest_lattice_vectors_deg": 19.5, "wire_strain_percent": 0, "partner_principal_strains_percent": [1.1, 1.1], "wire_thickness_A": 13.6, "partner_thickness_A": 9.3, "wire_atoms_in_a_full_layer": 9, "wire_atoms_added_at_the_interface": 1, "wires_outer_layers": [{"atoms": 1, "spacing_from_the_partners_first_layer_A": 0.08}, {"atoms": 9, "spacing_from_the_partners_first_layer_A": 2.32}], "pairs_across_the_interface": {"Mo-Ta": {"shortest_A": 2.66, "within_3.89_A": {"pairs_per_nm2": 64.9, "mean_A": 3.0}}}, "work_of_separation_J_m2": 5.29, "parted_face": "The faces keep the interface's own arrangement or number of atoms, so they aren't both perfect.", "work_of_adhesion_against_a_perfect_face_J_m2": 5.01, "work_of_parting_one_layer_within_the_wire_J_m2": 6.02, "found_by": "learned potentials' searches over translations and the number of the wire's atoms, with the lowest forms relaxed in r²SCAN. The orientation and termination were chosen, and the interface was kept sharp."}, "doubts": ["Some of these results are doubtful; see the notes after them."], "in_the_perfect_crystal": [{"form": "in place of Mo", "r²SCAN": {"site_without_the_guest": {"neighbours": "14 Mo at a mean 2.91 Å", "Voronoi_volume_A3": 15.6}, "guest_to_neighbours_A": {"Mo": [2.8, 2.8, 2.81, 2.81, 2.81, 2.81, 2.81, 2.81, 3.13, 3.13, 3.13, 3.13, 3.13, 3.13]}, "guest_Voronoi_volume_A3": 16.5, "largest_move_of_the_host_A": 0.08, "guest_Bader_charge_e": -0.07}}], "at_the_interface": [{"form": "in place of Mo, 1.3 Å from the plane", "r²SCAN": {"site_without_the_guest": {"neighbours": "11 Mo at a mean 2.88 Å and 3 Ta at a mean 3.05 Å", "Voronoi_volume_A3": 15.9}, "guest_to_neighbours_A": {"Mo": [2.78, 2.78, 2.8, 2.8, 2.83, 2.84, 2.86, 3.11, 3.15, 3.15, 3.16], "Ta": [2.91, 3.07, 3.08]}, "guest_Voronoi_volume_A3": 16.7, "largest_move_of_the_host_A": 0.11, "guest_Bader_charge_e": -0.13, "segregation_energy_eV": 0.0}}, {"form": "in place of Mo, 1.3 Å from the plane", "r²SCAN": {"site_without_the_guest": {"neighbours": "10 Mo at a mean 2.89 Å and 4 Ta at a mean 3.02 Å", "Voronoi_volume_A3": 16.0}, "guest_to_neighbours_A": {"Mo": [2.78, 2.78, 2.8, 2.8, 2.84, 2.84, 3.13, 3.14, 3.15, 3.18], "Ta": [2.91, 2.91, 3.03, 3.18]}, "guest_Voronoi_volume_A3": 16.9, "largest_move_of_the_host_A": 0.12, "guest_Bader_charge_e": -0.17, "segregation_energy_eV": 0.05}}, {"form": "in place of Mo, 1.3 Å from the plane", "r²SCAN": {"site_without_the_guest": {"neighbours": "10 Mo at a mean 2.89 Å and 4 Ta at a mean 3.02 Å", "Voronoi_volume_A3": 16.0}, "guest_to_neighbours_A": {"Mo": [2.79, 2.79, 2.8, 2.8, 2.84, 2.84, 3.14, 3.15, 3.16, 3.16], "Ta": [2.89, 2.92, 3.11, 3.11]}, "guest_Voronoi_volume_A3": 16.9, "largest_move_of_the_host_A": 0.11, "guest_Bader_charge_e": -0.17, "segregation_energy_eV": 0.12}}, {"form": "in place of Mo, 1.0 Å from the plane, towards the Ta (the roomiest site)", "r²SCAN": {"site_without_the_guest": {"neighbours": "4 Mo at a mean 2.96 Å and 7 Ta at a mean 2.81 Å", "Voronoi_volume_A3": 16.6}, "guest_to_neighbours_A": {"Mo": [2.71, 2.75, 3.07, 3.08], "Ta": [2.74, 2.75, 2.77, 2.78, 2.78, 2.93, 3.15]}, "guest_Voronoi_volume_A3": 17.0, "largest_move_of_the_host_A": 0.2, "guest_Bader_charge_e": -0.55, "segregation_energy_eV": 0.13}}, {"form": "in place of Mo, 3.5 Å from the plane (the tightest site)", "r²SCAN": {"site_without_the_guest": {"neighbours": "14 Mo at a mean 2.91 Å", "Voronoi_volume_A3": 15.6}, "guest_to_neighbours_A": {"Mo": [2.79, 2.79, 2.79, 2.79, 2.8, 2.8, 2.8, 2.81, 3.12, 3.13, 3.13, 3.13, 3.14, 3.14]}, "guest_Voronoi_volume_A3": 16.5, "largest_move_of_the_host_A": 0.09, "guest_Bader_charge_e": -0.08, "segregation_energy_eV": 0.14}}], "lowest_form": {"segregation_energy_eV": {"r²SCAN": 0.0, "PBEsol": 0.02, "RPBE": 0.02}, "agreement": "In r²SCAN, PBEsol and RPBE the value is within 0.05 eV of zero."}, "cohesion": {"method": "The cell is parted between its two materials by 13 Å of vacuum, with a dipole correction, and relaxed. The change in the work of separation is the guest's energy on the faces less that in its lowest form at the interface (Rice and Wang's measure), so a positive one strengthens it and a negative one embrittles it. This is ideal brittle parting, with no plasticity, and it matters only as far as the guest gathers there. r²SCAN relaxed 3 of the potential's forms on the faces. The two materials stay joined at the cell's second interface.", "lab_check": "This sort missed its lab check, of the sign of a guest's effect on adhesion. With the guest in the lowest form that counted on either face, r²SCAN (in some cases r²SCAN+rVV10) had the right sign in 12 of 13 cases where it lowers a measured adhesion, and in 6 of 11 where it raises one (3 of 11 before we found values on oxides' faces unsound, and stopped counting them). With the guest kept on the wire's face those were 9 of 13 and 9 of 11. Most of the measurements are loose, and a bare face can be far more reactive than a real one.", "with_the_guest_on_the_face_of_the_wire": {"form": "in place of Mo, 0.5 Å beyond the outermost plane of the face of Mo, which is only of adatoms", "r²SCAN": {"site_without_the_guest": {"neighbours": "4 Mo at a mean 2.58 Å"}, "guest_off_that_site_A": 0.46, "guest_to_neighbours_A": {"Mo": [2.79, 2.79, 3.14, 3.15]}, "largest_move_of_the_host_A": 0.07, "guest_Bader_charge_e": 0.03, "change_in_work_function_eV": 0.47, "segregation_energy_eV": -2.71}, "change_in_work_of_separation_eV_per_guest": {"r²SCAN": -2.71, "PBEsol": -2.83, "RPBE": -2.78}, "at_this_coverage": {"r²SCAN": {"J_m2": -0.69, "percent_of_the_clean_work": -13.0}}, "agreement": "The methods agree on the sign. In r²SCAN, PBEsol and RPBE it lowers the work of separation of the interface. They span 0.12 eV, or 4% of the largest."}, "with_the_guest_on_the_face_of_the_other_material": {"form": "added, 2.2 Å beyond the outermost plane of the face of Ta", "r²SCAN": {"guest_to_neighbours_A": {"Ta": [2.86, 2.86, 3.2, 3.27]}, "largest_move_of_the_host_A": 0.07, "guest_Bader_charge_e": -0.12, "change_in_work_function_eV": -0.4, "segregation_energy_eV": -1.43}, "at_this_coverage": {"r²SCAN": {"J_m2": -0.36, "percent_of_the_clean_work": -6.8}}}}, "structure": {"about": "The lowest form at the interface, relaxed in r²SCAN, in Å, from the guest outwards. The interface is normal to z.", "cell": [[8.186, 0.0, 0.0], [-2.729, 7.718, 0.0], [-0.627, 1.257, 22.919]], "atoms": "In 0.00 0.00 0.00; Mo 2.78 0.02 -0.07; Mo -0.91 2.63 -0.07; Mo 0.95 -2.63 -0.07; Mo -2.80 0.02 -0.07; Mo -0.93 -1.31 -2.33; Mo 0.94 1.32 -2.33; Mo -1.01 -1.42 2.27; Ta 0.95 1.34 2.40; Ta -1.76 1.17 2.22; Ta 1.69 -1.27 2.24; Mo -1.80 -2.54 -0.03; Mo 1.81 -1.26 -2.25; Mo -1.80 1.29 -2.25; Mo 1.82 2.58 -0.05; Mo 3.65 -2.56 -0.05; Mo -3.63 2.59 -0.05; Mo 0.00 -3.85 -2.28; Mo 3.65 1.30 -2.28; Mo 0.01 0.01 -4.50; Ta 0.11 3.89 2.31; Ta -0.45 -0.67 4.71; Ta 4.44 -1.19 2.27; Ta -2.60 3.80 2.26; Mo 2.74 -3.85 -2.29; Mo 4.55 -1.28 -2.28; Ta -0.63 2.20 4.73; Ta 2.31 0.14 4.73; Mo 0.92 -2.57 -4.51; Mo -2.73 0.01 -4.51; Mo 2.74 0.01 -4.51; Mo -0.91 2.59 -4.51; Ta -4.55 1.40 2.31; Mo -1.81 -2.56 -4.51; Mo 1.83 2.59 -4.50; Ta -3.20 1.08 4.77; Ta 2.11 -2.68 4.78; Ta 2.09 2.97 4.77; Ta -3.20 -1.89 4.81; Mo 3.64 -2.56 -4.49; Mo -3.63 2.58 -4.49; Mo -0.91 -1.27 -6.73; Mo 0.91 1.29 -6.73; Ta -5.39 3.96 2.25; Mo 5.46 -3.85 -2.27; Mo -1.81 1.30 -6.72; Mo 1.83 -1.27 -6.73; Ta -3.44 4.04 4.81; Ta 0.82 1.13 7.04; Ta -1.89 0.17 7.03; Ta 0.83 -1.76 7.03; Mo 0.01 -3.85 -6.73; Mo 3.65 1.30 -6.73; Ta -1.92 -2.74 7.03; Ta -1.95 3.06 7.05; Ta 3.57 -0.79 7.05; Ta 0.77 4.03 7.06; Mo 4.56 -1.27 -6.72; Mo 2.74 -3.85 -6.73; Ta -4.66 2.07 7.04; Mo 0.00 0.02 -8.94; Mo 0.88 -2.53 -8.95; Mo -0.90 2.58 -8.94; Mo 2.74 0.00 -8.94; Mo -2.72 0.01 -8.96; Ta -0.43 -0.89 9.31; Mo -1.82 -2.55 -8.93; Mo 5.46 -3.85 -6.74; Mo 1.86 2.56 -8.95; Ta -0.61 1.99 9.34; Ta 2.23 0.28 9.34; Ta 2.17 -2.73 9.32; Mo -3.61 2.58 -8.95; Ta -3.29 1.14 9.37; Mo 3.64 -2.56 -8.95; Ta -3.20 -1.67 9.34; Ta 2.04 3.15 9.31; Ta -3.37 3.94 9.34; Mo 0.98 1.31 -11.16; Mo -0.98 -1.23 -11.23; Mo 1.76 -1.29 -11.16; Mo -1.79 1.33 -11.19; Mo -0.01 -3.78 -11.16; Mo 3.72 1.24 -11.23; Mo 2.73 -3.84 -11.01; Mo 4.53 -1.31 -11.19; Mo 5.48 -3.92 -11.16"}, "notes_on_the_results": {"doubts": ["One added Mo atom has entered the first layer of Ta, so this interface isn't quite sharp, and further mixing wasn't tried."]}, "run_times": ["relaxations with the learned potential PET-MAD, which propose the guest's sites, 3 runs (87 to 128 atoms): 96 to 126 s each on 16 vCPUs (AMD EPYC).", "r²SCAN relaxation, 20 runs (87 to 129 atoms): 177 to 1,030 s each on 8 vCPUs (AMD EPYC, AMD EPYC 9755, Intel Xeon).", "r²SCAN single point, with a search for lower electronic states, in the DFT code, 4 runs (87 to 128 atoms): 340 to 1,318 s each on 16 vCPUs (AMD EPYC, Intel Xeon).", "r²SCAN single point, with a search for lower electronic states, in the DFT code, 2 runs (87 to 128 atoms): 39 to 54 s each on one H200.", "PBEsol stresses of the perfect crystal, for its lattice, in the DFT code (1 atoms): 5 s on 16 vCPUs (AMD EPYC).", "PBEsol single point, with a search for lower electronic states, in the DFT code, 2 runs (128 atoms): 144 to 179 s each on 16 vCPUs (AMD EPYC).", "RPBE stresses of the perfect crystal, for its lattice, in the DFT code (1 atoms): 4 s on 16 vCPUs (AMD EPYC).", "RPBE single point, with a search for lower electronic states, in the DFT code, 2 runs (128 atoms): 100 to 115 s each on 16 vCPUs (AMD EPYC).", "r²SCAN single point, with a search for lower electronic states, in the DFT code, 8 runs (87 atoms): 742 to 1,335 s each on 8 vCPUs (AMD EPYC, Intel Xeon).", "PBEsol single point, with a search for lower electronic states, in the DFT code, 6 runs (87 to 88 atoms): 462 to 841 s each on 8 vCPUs (AMD EPYC, AMD EPYC 9755, Intel Xeon).", "RPBE single point, with a search for lower electronic states, in the DFT code, 6 runs (87 to 88 atoms): 315 to 784 s each on 8 vCPUs (AMD EPYC, Intel Xeon).", "r²SCAN single point, with a search for lower electronic states, in the DFT code, in which at least one calculation stopped for want of memory, 4 runs (87 atoms): 179 to 2,020 s each on 8 vCPUs (AMD EPYC, Intel Xeon)."]}